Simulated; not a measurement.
{"formula": "CaNb2O6", "space_group": "Pbcn", "property": "the gap and the moments in HISS, a hybrid with two range separations", "method": {"name": "a middle-range hybrid, starting from the crystal as relaxed in r²SCAN", "program": "dft", "run_in": "HISS", "in_general": "HISS has exact exchange only at middle range (Lucero et al., 2012). Spin–orbit coupling and zero-point motion are left out. Allowing for those, in our tests it usually beat HSE06 in main-group semiconductors above 1.5 eV (tetrahedral ones mostly within 0.3), copper and silver halides, and wide-gap ionic crystals, though there it stays too narrow. Narrower gaps were too wide, and transition-metal oxides' by up to 3 eV. The DFT code gives the levels and the moments, and our own scripts find the band edges among them.", "caveats": ["The authors of HISS fitted its three parameters partly to the band gaps of a small set of solids, and this crystal may have been among them."]}, "notes": ["The DFT code calculated the crystal as relaxed in r²SCAN, with no atom moved, in HISS, which has exact exchange only at middle range, on PBE: at most 36%, where two electrons are 0.8 Å apart, and none where they meet or are far apart."], "structure": {"cell": {"a": 15.001, "b": 5.784, "c": 5.218}, "sites": [["Ca", "4c", 0, 0.2221, 0.25], ["Nb", "8d", 0.1651, 0.3138, 0.7009], ["O", "8d", 0.0884, 0.0986, 0.5954], ["O", "8d", 0.0997, 0.4304, 0.9916], ["O", "8d", 0.243, 0.3599, 0.3766]], "relaxed_in": "r²SCAN", "starting_structure": "a measured one from the Crystallography Open Database"}, "values": {"band_gap_by_HISS_in_eV": 6.14, "excess_of_the_least_direct_gap_over_the_band_gap_by_HISS_in_eV": 0.07}, "notes_on_the_results": {"notes": ["Band gap (HISS): 6.14 eV, indirect, from a point near k = (0, 0, 0.32) to Γ. The least direct gap is 6.21 eV, at Γ. r²SCAN's own gap is 4.22 eV, and its least direct gap is 4.31 eV. Here k is in the reciprocal axes of the conventional cell."]}, "run_times": {"this_calculation": ["HISS single point with band energies (36 atoms, 12 k-points, bands at 7 k-points): 2.7 min on 16 vCPUs (AMD EPYC)."]}}